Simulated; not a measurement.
{"formula": "La4SbP3", "space_group": "Pmmm", "property": "relaxed structure and formation energy", "method": {"name": "r²SCAN+rVV10", "program": "dft"}, "notes": ["A learned potential took the relaxation's first steps, and DFT finished it. No distortion of lower symmetry was looked for, except any that an order of spins or orbitals brings, so the crystal may be unstable against one.", "The values with spin–orbit coupling rest on a further run, with no atom moved. All the others leave it out.", "The hull is built from a list of measured and predicted phases of these elements, in the same method. Most of those were relaxed by a learned potential and then loosely by DFT, which in a few left the potential's cell as it was.", "A label such as La1 counts that element's sites, in the structure's order.", "Our list of phases has no other structure of this formula, so none was compared."], "caution": "Some of these results are doubtful; see the notes after them.", "structure": {"cell": {"a": 4.346, "b": 6.196, "c": 8.754}, "sites": [["La", "1a", 0, 0, 0], ["La", "1c", 0, 0, 0.5], ["La", "2t", 0.5, 0.5, 0.2664], ["Sb", "1e", 0, 0.5, 0], ["P", "1g", 0, 0.5, 0.5], ["P", "2s", 0.5, 0, 0.2536]], "relaxed_in": "r²SCAN+rVV10", "before_relaxation": {"source": "a calculated one from the Alexandria database", "space_group": "Pmmm", "cell": {"a": 4.346, "b": 6.196, "c": 8.762}, "sites": [["La", "1a", 0, 0, 0], ["La", "1c", 0, 0, 0.5], ["La", "2t", 0.5, 0.5, 0.2674], ["Sb", "1e", 0, 0.5, 0], ["P", "1g", 0, 0.5, 0.5], ["P", "2s", 0.5, 0, 0.2534]]}}, "values": {"formation_energy_eV_per_atom": -1.698, "energy_above_hull_meV_per_atom": 46, "cohesive_energy_eV_per_atom": 5.49, "band_gap_eV": 0.0, "states_at_fermi_level_per_eV_per_atom": 0.04, "unenhanced_sommerfeld_coefficient_mJ_per_K2_per_mol_of_atoms": 0.09, "density_g_per_cm3": 5.43, "volume_Å3_per_atom": 29.46, "magnetic_order": "none", "formation_energy_with_spin_orbit_eV_per_atom": -1.701, "band_gap_with_spin_orbit_eV": 0.0, "states_at_fermi_level_with_spin_orbit_per_eV_per_atom": 0.04, "dimensions_of_bonding": 3, "is_polar": false, "nearest_neighbours_Å": {"La–P": 2.98, "La–Sb": 3.1}, "neighbours": {"La1": "2 Sb at 3.10 Å and 4 P at 3.11 Å", "La2": "6 P (4 at 3.06 and 2 at 3.10 Å) [LaP₆ octahedron]", "La3": "4 P (2 at 2.98 and 2 at 3.10 Å) and 2 Sb at 3.19 Å [LaP₄, with angles of 91, 93 and 176°]", "Sb": "6 La (2 at 3.10 and 4 at 3.19 Å) [octahedron, angles 86 to 94°]", "P1": "6 La (4 at 2.98 and 2 at 3.10 Å)", "P2": "6 La (2 at 3.06, 2 at 3.10 and 2 at 3.11 Å)"}, "lowest_mixture_of_other_formulas": [{"formula": "LaP", "space_group": "Fm-3m", "share_of_atoms": 0.75, "formation_energy_eV_per_atom": -1.819, "structure_is_from": "the Materials Project"}, {"formula": "LaSb", "space_group": "Fm-3m", "share_of_atoms": 0.25, "formation_energy_eV_per_atom": -1.52, "structure_is_from": "the Materials Project"}], "energy_above_that_mixture_meV_per_atom": 46}, "notes_on_the_results": {"notes": ["The states at the Fermi level are averaged over about 0.1 eV. Its bands overlap so little that this average may be what gives it most of them, so they and the Sommerfeld coefficient are only rough.", "Through its 4 P, La1 shares edges with 4 La, and corners with 12 La (La–P–La 91 to 179°). Through its 6 P, La2 shares edges with 12 La, and corners with 6 La (La–P–La 179 to 180°). Through its 4 P, La3 shares edges with 5 La, and corners with 10 La (La–P–La 91 to 180°). That count leaves out Sb.", "The formation energy is relative to double hcp La, rhombohedral Sb and black P (measured enthalpies usually start from red P or else from white P, which lies higher).", "No lower state came from starting with parallel spins.", "It has no gap, as the valence and conduction bands overlap, by at least 0.08 eV.", "With spin–orbit coupling it has no gap, as the valence and conduction bands overlap by at least 0.15 eV. Without it there is none, as they overlap by at least 0.08 eV. The two overlaps come from different k-points, so a change in them needn't all be the coupling's.", "Its bands, in r²SCAN+rVV10, touch or overlap only slightly, and that functional can close a real gap."], "on_the_method": {"known_error": "On compounds with a large volume per atom in our tests, it missed measured formation enthalpies by 0.06 eV per atom and volumes by 1.7% on average. Its competing phases and elements may have used any of our builds. Put on one zero, their energies agreed within 0.13 meV per atom in nine of ten, but about one magnetic run in fifty ended in another state."}}, "run_times": {"relaxation_and_ground_state": ["The learned potential PET-MAD, first guess at the structure, which DFT may not use (8 atoms): 12 s on 4 vCPUs (AMD EPYC).", "r²SCAN+rVV10 single point, 6 runs (8 atoms): from 11 s (140 k-points, light settings) to 23 s (360 k-points) on 4 vCPUs (AMD EPYC), summing to 96 s.", "r²SCAN+rVV10 relaxation (8 atoms, 90 k-points, 4 steps): 8 s on 16 vCPUs (AMD EPYC).", "r²SCAN+rVV10 single point with band energies, 2 runs (8 atoms, 210 k-points): 13 s (bands at 192 k-points) and 17 s (bands at 552 k-points) on 16 vCPUs (AMD EPYC).", "r²SCAN+rVV10 single point with band energies (8 atoms, 210 k-points, bands at 22 k-points): 17 s on 4 vCPUs (AMD EPYC).", "r²SCAN+rVV10 single point with density of states (8 atoms, 108 k-points, 864-point k-mesh for the density of states): 8 s on 16 vCPUs (AMD EPYC).", "r²SCAN+rVV10+SOC single point with density of states (8 atoms, 108 k-points, 864-point k-mesh for the density of states): 33 s on 16 vCPUs (AMD EPYC).", "r²SCAN+rVV10+SOC single point with band energies (8 atoms, 108 k-points, bands at 14 k-points): 15 s on 16 vCPUs (AMD EPYC).", "Together these used 33 vCPU-minutes."]}}